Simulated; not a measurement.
{"formula": "SnP4", "space_group": "P2_1/c", "property": "Seebeck coefficient against doping and temperature", "of": {"carriers": "electrons"}, "method": {"name": "Boltzmann equation at a constant relaxation time, on HSE06's bands with spin–orbit coupling, as our own script fitted them to its levels and r²SCAN's", "program": "The DFT code and BoltzTraP2 26.3.1", "known_error": "In our tests on five undoped semimetals at 300 K, it had the wrong sign in two, and missed the measured coefficients by 8 to 79 μV/K, while it gave another, Fe₂VAl, a false gap of about 1 eV. In later tests with the DFT code on ScAs and WSi₂, whose bands overlap by over 1 eV, it had the right signs, and missed their small coefficients by up to 7 μV/K. Our only test on a doped crystal whose bands overlap by over 0.1 eV in r²SCAN was Cu₃SbSe₄, which is really a semiconductor, and there it missed measured coefficients by up to 370 μV/K."}, "notes": ["BoltzTraP2 interpolated the bands from 833 k-points that symmetry leaves distinct, and misses further points near the edges by about 6 meV.", "Each mass is that of one parabolic band with as many electrons and the same conductivity or Seebeck coefficient. Those are of the electrons alone, and count the undoped crystal's own among them.", "The values without an axis are for grains of all orientations side by side. In so low a symmetry the axes are the conductivity's principal ones, which are found anew at each doping and temperature.", "While one sign of carrier conducts, the coefficient depends on how the relaxation time changes with energy, and not on its length. The second set of values has scattering in proportion to the density of states, which in doped crystals missed measurements by more, nearly always falling short, and sometimes had the wrong sign. Among undoped semimetals it had the measured sign in CoSi, NbP, NbAs, TaAs and ScAs, but on r²SCAN's bands not in Fe₂VAl.", "Doping only moves the Fermi level in the static crystal's bands, which is crude at 10²¹ per cm³. Phonon drag and polarons are left out, and whether the crystal can be so doped or so heated isn't calculated."], "caution": "Some of these results are doubtful; see the notes after them.", "values": {"net_doping_per_cm3": [1e+18, 1e+19, 1e+20, 1e+21], "seebeck_coefficient_microvolt_per_K": {"300 K": [-36, -39, -55, -60], "600 K": [-27, -29, -50, -93], "900 K": [-12, -14, -31, -99]}, "seebeck_coefficient_with_scattering_by_density_of_states_microvolt_per_K": {"300 K": [85, 86, 84, -11], "600 K": [71, 72, 80, 42], "900 K": [62, 63, 68, 65]}, "seebeck_coefficient_by_axis_microvolt_per_K": {"best conducting": {"300 K": [-24, -26, -42, -57], "600 K": [-10, -12, -32, -88], "900 K": [7, 6, -11, -90]}, "second": {"300 K": [-43, -46, -64, -57], "600 K": [-32, -34, -55, -84], "900 K": [-16, -17, -33, -87]}, "third": {"300 K": [-61, -63, -74, -72], "600 K": [-69, -72, -92, -116], "900 K": [-65, -67, -86, -133]}}, "conductivity_over_relaxation_time_1e18_per_ohm_m_s": {"300 K": [20, 20, 22, 51], "600 K": [25, 26, 27, 50], "900 K": [33, 33, 34, 51]}, "conductivity_over_relaxation_time_by_axis_1e18_per_ohm_m_s": {"best conducting": {"300 K": [30, 30, 33, 68], "600 K": [39, 39, 40, 69], "900 K": [52, 52, 52, 72]}, "second": {"300 K": [18, 18, 21, 53], "600 K": [24, 24, 25, 49], "900 K": [31, 31, 31, 47]}, "third": {"300 K": [10, 11, 12, 33], "600 K": [13, 13, 14, 34], "900 K": [17, 17, 18, 35]}}, "undoped_seebeck_coefficient_microvolt_per_K": {"300 K": -36, "600 K": -27, "900 K": -12}, "undoped_seebeck_coefficient_with_scattering_by_density_of_states_microvolt_per_K": {"300 K": 85, "600 K": 71, "900 K": 62}, "undoped_seebeck_coefficient_by_axis_microvolt_per_K": {"best conducting": {"300 K": -24, "600 K": -10, "900 K": 7}, "second": {"300 K": -43, "600 K": -31, "900 K": -15}, "third": {"300 K": -61, "600 K": -69, "900 K": -64}}, "undoped_conductivity_over_relaxation_time_1e18_per_ohm_m_s": {"300 K": 20, "600 K": 25, "900 K": 33}, "undoped_conductivity_over_relaxation_time_by_axis_1e18_per_ohm_m_s": {"best conducting": {"300 K": 30, "600 K": 39, "900 K": 52}, "second": {"300 K": 18, "600 K": 24, "900 K": 31}, "third": {"300 K": 10, "600 K": 13, "900 K": 17}}, "undoped_carriers_of_each_sign_per_cm3": {"300 K": 1.1e+20, "600 K": 1.7e+20, "900 K": 2.5e+20}, "fermi_level_above_the_conduction_band_bottom_eV": {"300 K": [0.02, 0.03, 0.04, 0.14], "600 K": [-0.01, -0.01, 0.01, 0.12], "900 K": [-0.05, -0.05, -0.03, 0.09]}, "conductivity_mass_in_electron_masses": {"300 K": [0.47, 0.48, 0.49, 0.62], "600 K": [0.58, 0.59, 0.59, 0.68], "900 K": [0.68, 0.68, 0.68, 0.74]}, "seebeck_mass_in_electron_masses": {"300 K": [2.3, 2.3, 2.3, 2.7], "600 K": [2.5, 2.5, 2.5, 2.5], "900 K": [2.4, 2.4, 2.4, 2.4]}, "highest_power_factor_over_relaxation_time_1e10_W_per_m_K2_s": {"300 K": 19, "600 K": 43, "900 K": 50}, "doping_at_that_power_factor_per_cm3": {"300 K": 9e+20, "600 K": 1e+21, "900 K": 1e+21}, "seebeck_coefficient_at_that_power_factor_microvolt_per_K": {"300 K": -62, "600 K": -93, "900 K": -99}, "overlap_of_these_bands_eV": 0.24}, "structure": {"cell": {"a": 5.835, "b": 4.794, "c": 8.042, "beta": 96.37}, "sites": [["Sn", "2a", 0, 0, 0], ["P", "4e", 0.2812, 0.2132, 0.7564], ["P", "4e", 0.4082, 0.6121, 0.0995]], "relaxed_in": "r²SCAN", "starting_structure": "a calculated one from the Alexandria database"}, "ground_state": {"method": "r²SCAN", "program": "dft", "energy_above_hull_meV_per_atom": 105, "magnetic_order": "none"}, "notes_on_the_results": {"notes": ["The bands are r²SCAN's, corrected by a fit to HSE06's own levels at 98 k-points. Near the edges the fit misses a point that is left out of it by about 24 meV, on average.", "The bands have an overlap of 0.24 eV, against an overlap of 0.33 eV in r²SCAN with spin–orbit coupling. A narrow gap or an overlap can change much with the method, and these results with it.", "Within 0.3 eV of their bottom, the conduction bands have minima at a point near k = (0, 0.1, 0) (2 valleys), at a point near k = (0.24, 0.36, 0.17) (4 valleys), at the zone-boundary point k = (0.5, 0.5, −0.5) (one valley, shared by 2 bands, 0.04 eV higher), at a point near k = (0.18, 0, −0.4) (2 valleys, 0.10 eV higher) and further off at other points. Here k is in the reciprocal axes of the conventional cell. Near the valence band's top the fit misses one of HSE06's own levels by 56 meV. Near the conduction band's bottom the fit misses one of HSE06's own levels by 111 meV, so a valley there may be only the fit's, and the electrons' masses and coefficients may be well off. Valleys with a barrier of under 15 meV between them count as one.", "If the real crystal has a gap, even HSE06 may leave it too narrow or closed, since the structure was relaxed without one, which can move the bonds that set it.", "The undoped crystal's own electrons and holes change the coefficient by 10 μV/K or more up to 10²¹ per cm³ at 300 K, up to 10²¹ at 600 K and up to 10²¹ at 900 K, and the second set's often at heavier doping and lower temperature too. Those values hang on the overlap, and on giving electrons and holes the same relaxation time.", "The undoped values hang on the overlap, and the coefficient above all on the assumption that electrons and holes have the same relaxation time. At 300, 600 and 900 K the two sets disagree even in its sign, so the bands alone don't settle it.", "The highest power factor is sought among the dopings of 10¹⁷ to 10²¹ per cm³ that give the coefficient the carriers' own sign, and leave the Fermi level within 0.5 eV of the overlap. At 600 and 900 K it is still rising at one of those limits. At 300, 600 and 900 K its coefficient is under 100 μV/K in size, so the carriers' own conduction of heat would leave a poor thermoelectric."]}, "run_times": {"this_property": ["r²SCAN+SOC single point with band energies, 11 runs (10 atoms, 240 k-points): from 17 s (bands at 11 k-points) to 42 s (bands at 133 k-points) on 16 vCPUs (Intel Xeon), summing to 5.9 min.", "Gaussian-process model of a hybrid's correction to the bands, 5 runs: 2 to 4 s each on 4 vCPUs (AMD EPYC), summing to 15 s.", "HSE06+SOC single point with band energies, 4 runs (10 atoms, 24 k-points, light settings): from 1.8 min (bands at 20 k-points) to 3.2 min (bands at 27 k-points) on 16 vCPUs (Intel Xeon), summing to 9.6 min.", "BoltzTraP2, band interpolation and Boltzmann transport (10 atoms, 8 bands, 833 irreducible k-points): 27 s on 4 vCPUs (AMD EPYC).", "BoltzTraP2, band interpolation and search for valleys (10 atoms, 8 bands, 833 irreducible k-points): 24 s on 4 vCPUs (AMD EPYC).", "Together these used 4.2 vCPU-hours."]}}